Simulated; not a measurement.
{"series": "Loss of an alkene from StBu in M(NMe2)3(StBu), in the gas", "what_changes": "the central atom, M", "about": "These values are gathered from the members' own records, and the series may have further members that aren't given here. A pair of members is compared in the methods that have both. The methods disagree on it if two put it in opposite orders, each by more than any stated margin, and it's otherwise too close to tell if one is within that margin. Signs are counted likewise. A percentage is null where the mean size is within the margin. Agreement between methods doesn't show that they're right.", "quantities": [{"quantity": "the reaction's enthalpy at 298 K, in kJ/mol", "methods_and_checks": ["Single points, in Gaussian bases, on PBE0-D3(BJ) structures, with shared vibrational and spin–orbit terms. CCSD(T) is in a triple-zeta basis, with MP2's correction to quadruple zeta. A member may never have been made. The check that follows covers only the members that are marked as within it. On 16 measured enthalpies of reductive elimination (of H2, CH4, SiH4 or a halogen, mostly from groups 13 and 14), ωB97M-V is off by a mean of 11 kJ/mol (3.7%), and passes the marks that were set beforehand."], "members": [{"member": "Ti(NMe2)3(StBu)", "ωB97M-V": 62.8, "PBE0-D3(BJ)": 71.4, "r²SCAN-D4": 62.9, "ωB97M(2)": 67.6, "CCSD(T)": 67.1}, {"member": "Zr(NMe2)3(StBu)", "ωB97M-V": 63.7, "PBE0-D3(BJ)": 72.1, "r²SCAN-D4": 62.6, "ωB97M(2)": 67.5, "CCSD(T)": 66.1}, {"member": "Hf(NMe2)3(StBu)", "ωB97M-V": 64.2, "PBE0-D3(BJ)": 71.7, "r²SCAN-D4": 62.7, "ωB97M(2)": 67.9, "CCSD(T)": 64.3}, {"member": "Si(NMe2)3(StBu)", "ωB97M-V": 66.6, "PBE0-D3(BJ)": 73.4, "r²SCAN-D4": 65.2, "ωB97M(2)": 69.4, "CCSD(T)": 66.8}], "agreement": {"margin": 4.0, "all methods": {"on_each_member's_sign": {"agree": 4, "disagree": 0}, "on_each_pair's_order": {"agree": 0, "disagree": 0, "too_close_to_tell": 6}}, "PBE0-D3(BJ) against ωB97M-V": {"on_each_member's_sign": {"agree": 4, "disagree": 0}, "on_each_pair's_order": {"agree": 0, "disagree": 0, "too_close_to_tell": 6}, "mean_difference": 7.83, "mean_absolute_difference_as_percent_of_the_mean_size": 12.2, "mean_absolute_difference_in_changes_between_members_as_percent_of_their_mean_size": null}, "r²SCAN-D4 against ωB97M-V": {"on_each_member's_sign": {"agree": 4, "disagree": 0}, "on_each_pair's_order": {"agree": 0, "disagree": 0, "too_close_to_tell": 6}, "mean_difference": -0.975, "mean_absolute_difference_as_percent_of_the_mean_size": 1.6, "mean_absolute_difference_in_changes_between_members_as_percent_of_their_mean_size": null}, "ωB97M(2) against ωB97M-V": {"on_each_member's_sign": {"agree": 4, "disagree": 0}, "on_each_pair's_order": {"agree": 0, "disagree": 0, "too_close_to_tell": 6}, "mean_difference": 3.78, "mean_absolute_difference_as_percent_of_the_mean_size": 5.9, "mean_absolute_difference_in_changes_between_members_as_percent_of_their_mean_size": null}, "CCSD(T) against ωB97M-V": {"on_each_member's_sign": {"agree": 4, "disagree": 0}, "on_each_pair's_order": {"agree": 0, "disagree": 0, "too_close_to_tell": 6}, "mean_difference": 1.75, "mean_absolute_difference_as_percent_of_the_mean_size": 2.7, "mean_absolute_difference_in_changes_between_members_as_percent_of_their_mean_size": null}}}, {"quantity": "the saddle point's enthalpy over the separate reactants at 298 K, in kJ/mol", "methods_and_checks": ["Single points, in Gaussian bases, on PBE0-D3(BJ) structures, with shared vibrational and spin–orbit terms. CCSD(T) is in a triple-zeta basis, with MP2's correction to quadruple zeta. A member may never have been made. The check that follows covers only the members that are marked as within it. A check on 9 measured activation energies (of β-hydride elimination from alkyls of B, Al and Ga, and of the decay of SiH4, Si2H6 and GeH4) missed its marks, as only 5 gave a saddle in PBE0. With ωB97M-V added for such saddles, 9 of the same cases give one, and ωB97M-V is off by a mean of 10 kJ/mol (6.3%), and most on Si2H6, whose saddle lies under its products. Its changes between like molecules are 83% off, and too few are clear for a verdict."], "members": [{"member": "Zr(NMe2)3(StBu)", "note": "PBE0-D3(BJ) gave no saddle here that could be followed down to both sides, so for this barrier the structures and vibrations of the saddle and the reactants are ωB97M-V's.", "ωB97M-V": 226.0, "PBE0-D3(BJ)": 215.7, "r²SCAN-D4": 199.5, "ωB97M(2)": 234.5, "CCSD(T)": 238.2}, {"member": "Hf(NMe2)3(StBu)", "ωB97M-V": 222.1, "PBE0-D3(BJ)": 206.5, "r²SCAN-D4": 188.1, "ωB97M(2)": 228.8, "CCSD(T)": 230.3}, {"member": "Si(NMe2)3(StBu)", "ωB97M-V": 222.8, "PBE0-D3(BJ)": 209.4, "r²SCAN-D4": 189.2, "ωB97M(2)": 231.5, "CCSD(T)": 234.0}], "agreement": {"margin": 4.0, "all methods": {"on_each_member's_sign": {"agree": 3, "disagree": 0}, "on_each_pair's_order": {"agree": 0, "disagree": 0, "too_close_to_tell": 3}}, "PBE0-D3(BJ) against ωB97M-V": {"on_each_member's_sign": {"agree": 3, "disagree": 0}, "on_each_pair's_order": {"agree": 0, "disagree": 0, "too_close_to_tell": 3}, "mean_difference": -13.1, "mean_absolute_difference_as_percent_of_the_mean_size": 5.9, "mean_absolute_difference_in_changes_between_members_as_percent_of_their_mean_size": null}, "r²SCAN-D4 against ωB97M-V": {"on_each_member's_sign": {"agree": 3, "disagree": 0}, "on_each_pair's_order": {"agree": 0, "disagree": 0, "too_close_to_tell": 3}, "mean_difference": -31.4, "mean_absolute_difference_as_percent_of_the_mean_size": 14.0, "mean_absolute_difference_in_changes_between_members_as_percent_of_their_mean_size": null}, "ωB97M(2) against ωB97M-V": {"on_each_member's_sign": {"agree": 3, "disagree": 0}, "on_each_pair's_order": {"agree": 0, "disagree": 0, "too_close_to_tell": 3}, "mean_difference": 7.97, "mean_absolute_difference_as_percent_of_the_mean_size": 3.6, "mean_absolute_difference_in_changes_between_members_as_percent_of_their_mean_size": null}, "CCSD(T) against ωB97M-V": {"on_each_member's_sign": {"agree": 3, "disagree": 0}, "on_each_pair's_order": {"agree": 0, "disagree": 0, "too_close_to_tell": 3}, "mean_difference": 10.5, "mean_absolute_difference_as_percent_of_the_mean_size": 4.7, "mean_absolute_difference_in_changes_between_members_as_percent_of_their_mean_size": null}}}]}